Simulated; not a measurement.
{"formula": "Pt(SO4)2", "space_group": "C2/m", "property": "relaxed structure and formation energy", "method": {"name": "r²SCAN+rVV10", "program": "dft", "known_error": "On crystals of molecules or chains in our tests, it missed measured formation enthalpies by 0.07 eV per atom and volumes by 3% on average. Its competing phases and elements may have used one too. Put on one zero, their energies agreed within 0.13 meV per atom in nine of ten, but about one magnetic run in fifty ended in another state."}, "notes": ["A learned potential took the relaxation's first steps, and DFT finished it. No distortion of lower symmetry was looked for, except any that an order of spins or orbitals brings, so the crystal may be unstable against one.", "The values with spin–orbit coupling rest on a further run, with no atom moved. All the others leave it out.", "The hull is built from a list of measured and predicted phases of these elements, in the same method. Most of those were relaxed by a learned potential and then loosely by DFT, which in a few left the potential's cell as it was.", "In our tests the cohesive energies of 22 transition metals missed by 0.4 eV per atom on average, and a compound carries its elements' errors in proportion.", "A label such as O1 counts that element's sites, in the structure's order.", "The formation energy is relative to fcc Pt, orthorhombic S₈ and O₂ molecules.", "In our tests on compounds of Rh, Ir, Pd, Pt or Au with oxygen or a halogen, the gap in r²SCAN+rVV10 was typically 30 to 50% narrower than HSE06's, which may itself be too wide."], "values": {"formation_energy_eV_per_atom": -1.068, "energy_above_hull_meV_per_atom": 0, "cohesive_energy_eV_per_atom": 4.26, "band_gap_eV": 2.24, "gap_is_direct": false, "least_direct_gap_eV": 2.43, "density_g_per_cm3": 4.57, "volume_Å3_per_atom": 12.8, "magnetic_order": "none", "formation_energy_with_spin_orbit_eV_per_atom": -1.076, "band_gap_with_spin_orbit_eV": 2.28, "least_direct_gap_with_spin_orbit_eV": 2.47, "dimensions_of_bonding": 1, "is_polar": false, "nearest_neighbours_Å": {"S–O": 1.42, "Pt–O": 2.0}, "neighbours": {"Pt": "6 O (2 at 2.00 and 4 at 2.04 Å) [PtO₆ octahedron, angles 69 to 111°]", "S": "4 O (1 at 1.42, 1 at 1.51 and 2 at 1.53 Å)", "O1": "1 S at 1.51 Å and 1 Pt at 2.00 Å (S–O–Pt 133°)", "O2": "1 S at 1.42 Å", "O3": "1 S at 1.53 Å and 1 Pt at 2.04 Å (S–O–Pt 96°)"}, "lowest_mixture_of_other_formulas": [{"formula": "SO3", "space_group": "P2_1/c", "share_of_atoms": 0.727, "formation_energy_eV_per_atom": -1.164, "structure_is_from": "the Materials Project"}, {"formula": "PtO2", "space_group": "Pnnm", "share_of_atoms": 0.273, "formation_energy_eV_per_atom": -0.671, "structure_is_from": "the Materials Project"}], "energy_above_that_mixture_meV_per_atom": -39}, "structure": {"cell": {"a": 9.608, "b": 6.564, "c": 4.546, "beta": 100.89}, "sites": [["Pt", "2a", 0, 0, 0], ["S", "4i", 0.1972, 0, 0.6567], ["O", "4i", 0.1746, 0, 0.3194], ["O", "4i", 0.3455, 0, 0.7639], ["O", "8j", 0.115, 0.1759, 0.765]], "relaxed_in": "r²SCAN+rVV10", "before_relaxation": {"source": "a calculated one from the Alexandria database", "space_group": "C2/m", "cell": {"a": 10.168, "b": 7.512, "c": 4.606, "beta": 100.38}, "sites": [["Pt", "2a", 0, 0, 0], ["S", "4i", 0.189, 0, 0.6538], ["O", "4i", 0.1673, 0, 0.3183], ["O", "4i", 0.3297, 0, 0.7559], ["O", "8j", 0.1113, 0.1556, 0.7648]]}}, "notes_on_the_results": {"notes": ["Through its 6 O, Pt shares edges with 2 S, and corners with 2 S. Through its 4 O, S shares an edge with 1 Pt, and a corner with 1 Pt.", "The strongest bonds, judged by their lengths, form chains, and the shortest contact between those is O–O at 2.99 Å.", "Learned potentials relaxed some other structures of this formula and put them higher, and DFT didn't calculate them, so one may still be lower. Of those with another symmetry than this one, the nearest is in space group P2_1/c, and is estimated to lie about 50 meV per atom higher.", "The relaxed crystal is itself among the listed phases, one from OQMD.", "No moments survive from a start with parallel spins.", "The band gap is indirect, from the zone-boundary point k = (1, 0, 0) to the zone-boundary point k = (1, 0, −0.5). The least direct gap lies at the zone-boundary point k = (1, 0, −0.5). Here k is in the reciprocal axes of the conventional cell."]}, "run_times": {"relaxation_and_ground_state": ["The learned potential PET-MAD, first guess at the structure, which DFT may not use (11 atoms): 13 s on 4 vCPUs (AMD EPYC).", "r²SCAN+rVV10 single point, 2 runs (11 atoms): 6 s (50 k-points) and 10 s (60 k-points, spin-polarised) on 4 vCPUs (AMD EPYC).", "r²SCAN+rVV10 relaxation, 2 runs (11 atoms): 9 s (288 k-points, 2 steps) and 12 s (60 k-points, 12 steps) on 16 vCPUs (AMD EPYC).", "r²SCAN+rVV10 single point with band energies (11 atoms, 64 k-points, bands at 142 k-points): 7 s on 16 vCPUs (AMD EPYC).", "r²SCAN+rVV10 single point with band energies, 2 runs (11 atoms, 64 k-points): 9 s (bands at 21 k-points) and 13 s (bands at 34 k-points) on 4 vCPUs (AMD EPYC).", "r²SCAN+rVV10+SOC single point with band energies (11 atoms, 50 k-points, bands at 12 k-points): 11 s on 16 vCPUs (Intel Xeon).", "Together these used 14 vCPU-minutes."]}}